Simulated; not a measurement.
{"formula": "MnWO4", "space_group": "P2/c", "property": "the electronic and static permittivities, Born charges and optical vibrations at Γ", "method": {"name": "the dielectric response, starting from the crystal as relaxed in r²SCANh", "program": "our DFT code", "run_in": "PBEsol+U", "as_run": ["Perturbation theory here doesn't take r²SCANh with spin, so the crystal was relaxed again in PBEsol+U, with a U of 3.9 eV on Mn and 6.2 eV on W. Its cell is then 1.6% larger, and its gap on the k-mesh is 2.69 eV."], "in_general": "Perturbation theory gives the electronic permittivity and Born charges, without dispersion corrections. Where it can't take the ground state's functional, the crystal is relaxed in another. Harmonic vibrations give the ions' part. Against measurements, r²SCAN's electronic permittivity was typically 5% off (HSE06's 2%), at worst 31% high or 66% low, and the top frequency 3%. Across 120 crystals, r²SCAN's static permittivity was typically 4% off below 20, and 21% above. Our DFT code gives the electrons' response and force constants. A repeat uses VASP. Our own scripts take slopes where VASP gives only forces or Berry phases, impose symmetry and sum rules, find the modes, and apply Gonze and Lee's formulas.", "caveats": ["In our tests on other crystals, without a U, PBEsol's electronic permittivity was typically 10% above measurement, and more at narrow gaps."]}, "notes": ["Our DFT code calculated the response to a field and the vibrations at Γ by perturbation theory in PBEsol+U, for the relaxed crystal, in its magnetic order."], "structure": {"cell": {"a": 4.796, "b": 5.75, "c": 4.974, "beta": 91.03}, "sites": [["Mn", "2e", 0, 0.1824, 0.25], ["W", "2f", 0.5, 0.6806, 0.25], ["O", "4g", 0.2482, 0.1261, 0.6043], ["O", "4g", 0.2888, 0.3966, 0.0575]], "relaxed_in": "r²SCANh", "starting_structure": "a measured one from the Crystallography Open Database"}, "values": {"electronic_permittivity": 5.24, "static_permittivity": 16.2, "refractive_index": 2.289, "birefringence": 0.167, "lowest_optical_vibration_at_Γ_in_cm⁻¹": 91, "highest_vibration_at_Γ_without_the_longitudinal_shift_in_cm⁻¹": 861, "highest_vibration_at_Γ_with_the_longitudinal_shift_in_cm⁻¹": 869}, "notes_on_the_results": {"notes": ["Perturbation theory here doesn't take r²SCANh with spin, so the crystal was relaxed again in PBEsol+U, with a U of 3.9 eV on Mn and 6.2 eV on W. Its cell is then 1.6% larger, and its gap on the k-mesh is 2.69 eV. In our tests on other crystals, without a U, PBEsol's electronic permittivity was typically 10% above measurement, and more at narrow gaps.", "Electronic permittivity ε∞, with the ions held: 4.91 along b, and from 5.13 to 5.68 in the plane of a and c, with a mean of 5.24. Well below the gap and above the vibrations, the mean gives a refractive index of 2.289, and the birefringence is 0.167.", "Born charges in e, as means over directions: Mn +2.85 (principal values +2.62, +2.62 and +3.31), W +6.16 (principal values +5.20, +5.83 and +7.45), O1 −2.15 (principal values −4.02, −1.45 and −0.97), O2 −2.36 (principal values −3.78, −2.29 and −0.99).", "Static permittivity, with the ions free and the cell held: 13.5 along b, and from 15.3 to 19.8 in the plane of a and c, with a mean of 16.2. Of the 11.0 that the ions add to the mean, 2.71 comes from the vibration at 266 cm⁻¹ (kinetic energy 82% O), 1.33 from that at 189 cm⁻¹ (72% Mn and 18% O) and 1.20 from that at 170 cm⁻¹ (81% Mn and 14% W). The lowest vibration that adds 0.1 or more is at 145 cm⁻¹ (48% O and 43% Mn), and adds 0.86. The polar vibrations' mean frequency, weighted by what each adds and taken over inverse squares, is 236 cm⁻¹.", "Optical vibrations at Γ, without the longitudinal shift, run from 91 to 861 cm⁻¹, and number 33. The lowest one's kinetic energy is 81% W and 11% Mn, and the highest one's 96% O. With the field that a long polar wave brings, the highest frequency in any direction is 869 cm⁻¹."]}, "run_times": {"this_calculation": ["Our DFT code, PBEsol+U single point (24 atoms, 36 k-points, spin-polarised): 64 s on 4 vCPUs (Intel Xeon).", "Our DFT code, PBEsol+U single point (24 atoms, 144 k-points, spin-polarised): 19 s on 16 vCPUs (Intel Xeon).", "Our DFT code, PBEsol+U relaxation (24 atoms, 36 k-points, spin-polarised, 7 steps): 66 s on 16 vCPUs (Intel Xeon).", "Our DFT code, PBEsol+U single point with band energies, 3 runs (24 atoms, 144 k-points, spin-polarised): from 21 s (bands at 35 k-points) to 33 s (bands at 94 k-points) on 16 vCPUs (Intel Xeon), summing to 80 s.", "Our DFT code, PBEsol+U DFPT Γ-point phonons, permittivity and Born charges with their ground state (24 atoms, 75 k-points, 144-point k-mesh for the field's response in a reduced basis, spin-polarised): 50 min on 16 vCPUs (AMD EPYC).", "Together these used 14 vCPU-hours."]}}